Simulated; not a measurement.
{"material": "P4/mmm FePt(001) on Fm-3m TaC(100)", "family": "joints between two conductors", "design": {"substrate": "TaC", "film": "FePt", "fit": 1}, "method": "One abrupt interface between two stoichiometric slabs in vacuum, at 0 K, with the film strained to the substrate. Indices are on the axes of each space group's standard setting. Each crystal was relaxed beforehand in r²SCAN+rVV10 in VASP. The learned potential PET-MAD ranked its faces and endings, and with D3 chose the arrangement, and but for magnetic metals and some other magnets set the film's thinning and inner displacements and each slab's far face, which DFT holds as they are. r²SCAN+rVV10 in our DFT code (PAW, 480 eV, dipole correction) relaxed up to 6 Å on each side of the interface, and the same atoms of each slab alone, for up to three pairs of endings. The values are those of the pair with the highest work of separation less the cost of its two cuts, which is the potential's less what the bare slabs gain in DFT.", "check_against_measurements": {"summary": "The works were compared with published values for 30 pairs. The 6 pairs of solid elements, whose values rest on estimated surface energies, were 0.27 J/m² off (root mean square), but the 24 of a metal on a carbide, nitride or boride, mostly measured as liquid drops and then raised by 28% (the median by which the solid metals' calculated surface energies exceed their liquids' measured surface tensions), were 1.3 J/m² too high on average, and their differences hardly beat predicting none (1.15 against 1.26 J/m²). The work functions of 41 faces, nearly all of elements, were 0.31 eV off, and 0.11 eV too low on average. Works between other compounds, and the distance, are unchecked. About a fifth of the library was added after this comparison: most of its magnets, ordered alloys and semimetals, every crystal of over 24 atoms, and those with Pr, Nd or a noble gas.", "properties": {"work of separation": {"bar": "missed, with an error in a change of 1.18 J/m², against a bar of 0.45 and 1.44 for predicting no change", "least_change_taken_as_resolved": "1.45 J/m²"}, "contact potential": {"bar": "missed, with an error in a change of 0.41 eV, against a bar of 0.30 and 0.82 for predicting no change", "least_change_taken_as_resolved": "0.45 eV"}}}, "warnings": ["Nothing tests how far the two crystals would react in time, or whether this interface could be grown. Other faces, endings or oxygen contents can give very different values."], "substrate": {"formula": "TaC", "space_group": "Fm-3m", "lattice_lengths_A": [4.455, 4.455, 4.455], "face": "(100)", "cells_in_the_ending": 1, "outer_planes_before_relaxing": "TaC, TaC at 2.2 Å", "on_the_relaxed_bare_face": "each element's outermost atom lies at a depth of 0.0 Å for C and 0.2 Å for Ta", "bare_work_function_eV": 3.68}, "film": {"formula": "FePt", "space_group": "P4/mmm", "lattice_lengths_A": [2.727, 2.727, 3.709], "face": "(001)", "cells_in_the_ending": 1, "outer_planes_before_relaxing": "Fe, Pt at 1.9 Å", "on_the_relaxed_bare_face": "each element's outermost atom lies at a depth of 0.0 Å for Fe and 1.7 Å for Pt", "note": "The lattice lengths are the unstrained crystal's, and the bare levels the strained film's.", "bare_work_function_eV": 4.38}, "fit": "5 cells of FePt(001) on 4 of TaC(100), with [2-10] along [011], in 39.7 Å² and 88 atoms; the film is strained by +3.3% and +3.3% in the plane and −3.6% along its normal", "values": {"work_of_separation_J_per_m2": 3.43, "shortest_distance_across_A": 1.96, "contact_potential_eV": 0.7}, "standard_errors": {}, "definitions": {"work_of_separation_J_per_m2": "The energy to part the interface into two relaxed slabs, with the film still strained.", "shortest_distance_across_A": "The shortest distance between an atom of the substrate and one of the film.", "contact_potential_eV": "The film's work function less the substrate's, on the bare faces that join."}, "search": ["the learned potential PET-MAD, with D3's dispersion, relaxed 32 placings of 2 pairs of endings, and has a work of separation of 5.07 J/m² for this one", "TaC ends, before relaxing and in one cell of its face, in TaC, TaC at 2.2 Å", "FePt ends, before relaxing and in one cell of its face, in Fe, Pt at 1.9 Å", "the potential has no spin, and was given Cr in place of Fe", "in the search, ferromagnetic FePt kept its bulk's structure throughout"], "other_endings": [], "bonding": "shortest distance across 1.96 Å (Fe–C, the film's atom first); contacts within 1.17 times their covalent radii and 0.7 Å of both atoms' shortest: Fe–C 12.6 per nm² at 1.96–2.24 Å, Fe–Ta 10.1 per nm² at 2.56 Å", "structure": {"cell_A": [[6.301, 0.0, 0.0], [0.0, 6.301, 0.0], [0.0, 0.0, 40.32]], "symbols": "Ta C Ta C Ta C Ta C Ta C Ta C Ta C Ta C Ta C Ta C Ta C Ta C Ta C Ta C Ta C Ta C Ta C Ta C Ta C Ta C Ta C Ta C Ta C Ta C Pt Fe Pt Fe Pt Fe Pt Fe Pt Fe Pt Fe Pt Fe Pt Fe Pt Fe Pt Fe Pt Fe Pt Fe Pt Fe Pt Fe Pt Fe Pt Fe Pt Fe Pt Fe Pt Fe Pt Fe", "substrate_atoms": 48, "positions_from_the_learned_potential_A": [[1.58, 1.58, 7.53], [0.0, 3.15, 7.3], [0.0, 6.3, 9.66], [1.58, 1.58, 9.58], [1.58, 1.58, 11.83], [3.15, -0.0, 11.83], [6.3, 6.29, 14.05], [1.57, 1.57, 14.07], [1.58, 1.57, 16.28], [6.3, 0.0, 16.26], [0.07, 0.1, 18.42], [1.58, 1.57, 18.82], [1.58, 4.73, 7.53], [0.0, 0.0, 7.3], [0.0, 3.15, 9.66], [1.58, 4.73, 9.58], [1.58, 4.73, 11.83], [3.15, 3.15, 11.83], [0.0, 3.15, 14.05], [1.58, 4.73, 14.07], [1.58, 4.72, 16.23], [6.3, 3.14, 16.26], [6.2, 3.21, 18.42], [1.58, 4.72, 19.47], [4.73, 1.58, 7.53], [3.15, 3.15, 7.3], [3.15, 6.3, 9.66], [4.73, 1.58, 9.58], [4.73, 1.58, 11.83], [6.3, -0.0, 11.83], [3.15, 0.0, 14.05], [4.73, 1.58, 14.05], [4.73, 1.57, 16.25], [3.16, 0.0, 16.26], [3.26, 6.23, 18.42], [4.73, 1.57, 18.51], [4.73, 4.73, 7.53], [3.15, 0.0, 7.3], [3.15, 3.15, 9.66], [4.73, 4.73, 9.58], [4.73, 4.73, 11.83], [6.3, 3.15, 11.83], [3.14, 3.15, 14.05], [4.72, 4.72, 14.07], [4.73, 4.72, 16.28], [3.16, 3.14, 16.26], [3.09, 3.04, 18.42], [4.73, 4.72, 18.82], [1.58, 4.72, 33.02], [2.21, 0.31, 31.23], [1.58, 4.72, 29.44], [2.21, 0.31, 27.66], [1.58, 4.72, 25.87], [2.21, 0.31, 24.08], [1.58, 4.72, 22.3], [2.21, 0.31, 20.51], [2.84, 2.2, 33.02], [3.47, 4.09, 31.23], [2.84, 2.2, 29.44], [3.47, 4.09, 27.66], [2.84, 2.2, 25.87], [3.47, 4.09, 24.08], [2.84, 2.2, 22.3], [3.47, 4.09, 20.51], [5.36, 3.46, 33.02], [5.99, 5.35, 31.23], [5.36, 3.46, 29.44], [5.99, 5.35, 27.66], [5.36, 3.46, 25.87], [5.99, 5.35, 24.08], [5.36, 3.46, 22.3], [5.99, 5.35, 20.51], [0.32, 0.94, 33.02], [0.95, 2.83, 31.23], [0.32, 0.94, 29.44], [0.95, 2.83, 27.66], [0.32, 0.94, 25.87], [0.95, 2.83, 24.08], [0.32, 0.94, 22.3], [0.95, 2.83, 20.51], [4.1, 5.98, 33.02], [4.73, 1.57, 31.23], [4.1, 5.98, 29.44], [4.73, 1.57, 27.66], [4.1, 5.98, 25.87], [4.73, 1.57, 24.08], [4.1, 5.98, 22.3], [4.73, 1.57, 20.51]], "relaxed_positions_A": [[1.58, 1.58, 7.53], [0.0, 3.15, 7.3], [0.0, 6.3, 9.66], [1.58, 1.58, 9.58], [1.58, 1.58, 11.83], [3.15, 0.0, 11.83], [6.31, 6.31, 14.09], [1.58, 1.58, 14.06], [1.58, 1.58, 16.28], [6.3, -0.0, 16.27], [0.05, 0.06, 18.4], [1.58, 1.57, 18.77], [1.58, 4.73, 7.53], [0.0, 0.0, 7.3], [0.0, 3.15, 9.66], [1.58, 4.73, 9.58], [1.58, 4.73, 11.83], [3.15, 3.15, 11.83], [-0.01, 3.16, 14.09], [1.58, 4.73, 14.06], [1.58, 4.73, 16.3], [6.3, 3.15, 16.27], [6.24, 3.2, 18.4], [1.58, 4.73, 18.67], [4.73, 1.58, 7.53], [3.15, 3.15, 7.3], [3.15, 6.3, 9.66], [4.73, 1.58, 9.58], [4.73, 1.58, 11.83], [6.3, 0.0, 11.83], [3.16, -0.01, 14.09], [4.73, 1.57, 14.04], [4.73, 1.57, 16.28], [3.15, -0.0, 16.27], [3.21, 6.25, 18.4], [4.73, 1.57, 18.54], [4.73, 4.73, 7.53], [3.15, 0.0, 7.3], [3.15, 3.15, 9.66], [4.73, 4.73, 9.58], [4.73, 4.73, 11.83], [6.3, 3.15, 11.83], [3.14, 3.14, 14.09], [4.73, 4.73, 14.06], [4.73, 4.73, 16.28], [3.15, 3.15, 16.27], [3.1, 3.09, 18.4], [4.73, 4.73, 18.77], [1.58, 4.73, 33.08], [2.21, 0.32, 31.29], [1.58, 4.73, 29.51], [2.21, 0.32, 27.72], [1.58, 4.73, 25.93], [2.17, 0.34, 24.14], [1.58, 4.73, 22.37], [1.97, 0.36, 20.61], [2.84, 2.21, 33.08], [3.47, 4.1, 31.29], [2.84, 2.21, 29.51], [3.47, 4.1, 27.72], [2.84, 2.21, 25.93], [3.49, 4.13, 24.14], [2.89, 2.22, 22.37], [3.51, 4.33, 20.61], [5.36, 3.47, 33.08], [5.99, 5.36, 31.29], [5.36, 3.47, 29.51], [5.99, 5.36, 27.72], [5.36, 3.47, 25.93], [5.96, 5.32, 24.14], [5.37, 3.41, 22.37], [5.94, 5.12, 20.61], [0.32, 0.95, 33.08], [0.95, 2.84, 31.29], [0.32, 0.95, 29.51], [0.95, 2.84, 27.72], [0.32, 0.95, 25.93], [0.98, 2.81, 24.14], [0.26, 0.93, 22.37], [1.18, 2.79, 20.61], [4.1, 5.99, 33.08], [4.73, 1.58, 31.29], [4.1, 5.99, 29.51], [4.73, 1.58, 27.72], [4.1, 5.99, 25.93], [4.73, 1.58, 24.18], [4.08, 6.04, 22.37], [4.73, 1.58, 20.5]], "largest_force_eV_per_A": 0.022}, "run_times": ["structure search with the learned potential PET-MAD and D3 (88 atoms): 142 s on 16 vCPUs (AMD EPYC).", "r²SCAN+rVV10 relaxation of a slab in our DFT code, 4 runs (40 to 88 atoms): 38 to 3,732 s each on 16 vCPUs (AMD EPYC, Intel Xeon).", "r²SCAN+rVV10 single point of a slab in our DFT code (88 atoms): 275 s on 60 vCPUs (Intel Xeon).", "r²SCAN+rVV10 single point of a slab in our DFT code, 2 runs (40 to 48 atoms): 23 to 40 s each on 16 vCPUs (AMD EPYC, Intel Xeon)."]}